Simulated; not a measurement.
{"material": "Hf₅Si₃ on 4H-SiC(000-1)", "family": "contacts to silicon carbide", "design": {"semiconductor": "4H-SiC", "face": "(000-1)", "contact": "Hf5Si3"}, "name": "Hf₅Si₃ on 4H-SiC(000-1)", "semiconductor": "4H-SiC", "semiconductor_face": "(000-1)", "contact": "Hf5Si3", "contact_structure": "Mn₅Si₃ type", "contact_space_group": "P6_3/mcm", "spin": "none, so any magnetic order is left out", "terminating_element": null, "segregated_element": null, "method": "Periodic cells of alternating semiconductor and contact, each with two interfaces and its own orientation of the contact, which takes the strain. The learned potential PET-MAD chose each cell's endings and arrangement. Our DFT code then relaxed all but the semiconductor's middle in r²SCAN (PAW, 480 eV). A barrier joins r²SCAN's Fermi level to the bulk's HSE06 band edges through the electrostatic potential in that middle, with spin–orbit coupling in the valence edge. It is the named face's, and the interface energy is the mean of that face's and the opposite one's. The interface energy is against the bulk semiconductor and the strained contact, whose strain energy is the learned potential's, at the chemical potentials given, which are in the middle of any range that is left free, and against the pure element for any added atoms. That with no reservoir has each cell at the potentials that favour it least, of those that the two crystals allow. A relaxation has settled once its forces are under 0.12 eV/Å and the next step promises under 0.03 eV, or once they are under 0.35 eV/Å and two steps have gained under 0.03 eV.", "check_against_measurements": {"summary": "This method failed its comparison with measurements on such contacts. Against 8 published barriers of cleanly laid or reacted contacts on bare 6H-SiC, it was 0.39 eV off (root mean square), and 0.18 eV too high on average. Seven more, on oxygen-covered 3C-SiC, were 0.71 eV too low. Over all 15, the difference between two contacts was 0.51 eV off, which is worse than the 0.41 eV of predicting none, and had the right sign in only 12 of 23 pairs that differ by 0.2 eV or more. Most compounds, and interface energies, are unchecked. The calculated gaps are 0.11 to 0.14 eV under the measured ones in Hara's thesis (Kyoto University). So these values are this method's, and aren't known to be a real contact's.", "properties": {}}, "notes": ["with one cell, the barrier is that of the arrangement found, and another search could give a different one", "on this polar face the barrier is rough, as the potential's slope in the semiconductor's middle is followed in a straight line to the face", "every interface is clean and at 0 K; the search lets the outer 3 to 4 Å of each crystal mix, which for a reactive metal can take up most or all of the contact, as that may be only 11 Å thick", "the search is short and can miss the lowest arrangement, and the barriers have no image lowering or band bending", "the k-mesh is shifted to leave out the zone's centre, so states at a band's very edge aren't sampled; a negative barrier means that the Fermi level lies in the band, and its size is rough", "VASP supplied the band edges' small steps from the k-mesh to the true extrema, and the spin–orbit shift", "the search could add or remove outer atoms, so the element that meets the contact needn't be the one that usually ends this face"], "electron_barrier_eV": 0.83, "hole_barrier_eV": 2.31, "hse06_band_gap_eV": 3.14, "interface_energy_J_per_m2": 1.71, "interface_energy_with_no_reservoir_J_per_m2": 1.77, "values_are": "means over the cells", "cells_without_a_result": 0, "barrier_standard_error_eV": 0.27, "barrier_standard_error_is": "from the 0.27 eV by which such a contact's cells usually scatter", "chemical_potentials_against_the_elements_eV": {"Si": -0.36, "C": -0.36, "Hf": -1.04}, "cells": [{"contact_face": "(0001)", "contact_strains_percent": [3.5, 3.5], "area_angstrom2": 57.4, "formula": "C63Hf33Si84", "electron_barrier_eV": 0.83, "hole_barrier_eV": 2.31, "interface_energy_J_per_m2": 1.71, "rough_electron_barrier_at_the_opposite_face_eV": 0.98, "k_mesh": [4, 4, 1], "largest_force_eV_per_angstrom": 0.094, "relaxation_settled": true, "thickest_mixed_layer_angstrom": 0.0, "contact_atoms": 54, "contact_atoms_over_3.6_angstrom_from_the_semiconductors": 39, "structure_from_the_learned_potential": {"lattice_angstrom": [[6.152, 5.327, 0.0], [-7.689, 2.664, 0.0], [-0.006, -1.796, 40.591]], "species": ["Hf", "Hf", "Hf", "Si", "Si", "Si", "Hf", "Hf", "Si", "Si", "Si", "Hf", "Hf", "Hf", "Si", "Si", "Si", "Si", "Si", "Si", "Si", "C", "C", "C", "C", "C", "C", "C", "Si", "Si", "Si", "Si", "Si", "Si", "Si", "C", "C", "C", "C", "C", "C", "C", "Si", "Si", "Si", "Si", "Si", "Si", "Si", "C", "C", "C", "C", "C", "C", "C", "Si", "Si", "Si", "Si", "Si", "Si", "Si", "C", "C", "C", "C", "C", "C", "C", "Si", "Si", "Si", "Si", "Si", "Si", "Si", "C", "C", "C", "C", "C", "C", "C", "Si", "Si", "Si", "Si", "Si", "Si", "Si", "C", "C", "C", "C", "C", "C", "C", "Si", "Si", "Si", "Si", "Si", "Si", "Si", "C", "C", "C", "C", "C", "C", "C", "Si", "Si", "Si", "Si", "Si", "Si", "Si", "C", "C", "C", "C", "C", "C", "C", "Si", "Si", "Si", "Si", "Si", "Si", "Si", "C", "C", "C", "C", "C", "C", "C", "Hf", "Hf", "Hf", "Si", "Si", "Si", "Hf", "Hf", "Si", "Si", "Si", "Hf", "Hf", "Hf", "Hf", "Hf", "Si", "Si", "Hf", "Hf", "Hf", "Si", "Hf", "Hf", "Si", "Hf", "Si", "Si", "Hf", "Hf", "Hf", "Hf", "Si", "Si", "Hf", "Hf", "Hf", "Si", "Hf", "Hf"], "cartesian_positions_angstrom": [[4.21, 4.691, -15.125], [-1.121, 4.692, -15.125], [-4.606, 3.982, -15.126], [-0.662, 7.445, -15.073], [1.592, 3.71, -15.073], [-2.448, 2.203, -15.071], [1.544, 6.23, -13.658], [0.001, 1.79, -13.26], [-5.432, 3.213, -12.619], [-0.046, 4.359, -12.615], [3.959, 5.777, -12.612], [-1.565, 6.589, -12.557], [-2.738, 3.405, -12.555], [2.78, 3.353, -12.556], [-3.073, 5.33, -10.475], [-4.645, 2.67, -10.374], [0.016, 5.299, -10.37], [3.096, 5.358, -10.367], [1.45, 2.615, -10.377], [0.002, 0.102, -10.371], [-1.448, 2.614, -10.372], [-3.049, 3.541, -9.865], [3.052, 3.538, -9.866], [-1.538, 6.245, -9.863], [1.539, 6.218, -9.78], [-6.148, 3.553, -9.673], [-1.537, 0.888, -9.67], [0.002, 3.556, -9.671], [-3.063, 3.551, -7.915], [-1.54, 6.232, -7.915], [3.065, 3.546, -7.915], [1.538, 6.219, -7.872], [-6.151, 3.552, -7.821], [0.002, 3.556, -7.82], [-1.54, 0.891, -7.819], [-4.597, 4.444, -7.275], [-1.548, 4.457, -7.274], [4.606, 4.426, -7.274], [1.552, 4.444, -7.253], [-0.006, 7.093, -7.253], [-3.085, 1.791, -7.253], [-0.0, 1.778, -7.213], [0.001, 1.777, -5.331], [1.547, 4.442, -5.35], [-4.604, 4.443, -5.361], [4.612, 4.432, -5.36], [-3.079, 1.785, -5.35], [-1.544, 4.448, -5.361], [-0.003, 7.098, -5.35], [-6.143, 3.551, -4.726], [3.078, 3.55, -4.724], [-3.074, 3.556, -4.724], [-1.54, 6.217, -4.724], [-1.542, 0.884, -4.726], [-0.001, 3.56, -4.727], [1.539, 6.217, -4.724], [-6.152, 3.552, -2.832], [3.076, 3.552, -2.832], [-3.076, 3.552, -2.832], [-1.538, 6.215, -2.832], [-1.538, 0.888, -2.832], [0.0, 3.552, -2.832], [1.538, 6.215, -2.832], [-4.614, 2.664, -2.209], [-3.076, 5.327, -2.209], [-1.538, 2.664, -2.209], [0.0, 5.327, -2.209], [0.0, 0.0, -2.209], [1.538, 2.664, -2.209], [3.076, 5.327, -2.209], [-4.614, 2.664, -0.315], [-3.076, 5.327, -0.315], [-1.538, 2.664, -0.315], [0.0, 5.327, -0.315], [0.0, 0.0, -0.315], [1.538, 2.664, -0.315], [3.076, 5.327, -0.315], [-6.152, 3.552, 0.315], [3.076, 3.552, 0.315], [-3.076, 3.552, 0.315], [-1.538, 6.215, 0.315], [-1.538, 0.888, 0.315], [0.0, 3.552, 0.315], [1.538, 6.215, 0.315], [-6.152, 3.552, 2.203], [3.076, 3.552, 2.203], [-3.076, 3.552, 2.203], [-1.538, 6.215, 2.203], [-1.538, 0.888, 2.203], [0.0, 3.552, 2.203], [1.538, 6.215, 2.203], [0.0, 1.776, 2.826], [1.538, 4.44, 2.826], [-4.614, 4.44, 2.826], [4.614, 4.44, 2.826], [-3.076, 1.776, 2.826], [-1.538, 4.44, 2.826], [0.0, 7.103, 2.826], [-0.001, 1.776, 4.72], [1.538, 4.439, 4.721], [-4.615, 4.442, 4.715], [4.614, 4.438, 4.72], [-3.078, 1.773, 4.715], [-1.535, 4.439, 4.715], [0.0, 7.103, 4.72], [-6.15, 3.555, 5.355], [3.074, 3.551, 5.36], [-3.076, 3.551, 5.34], [-1.536, 6.211, 5.355], [-1.543, 0.886, 5.355], [0.0, 3.551, 5.36], [1.538, 6.214, 5.36], [-3.076, 3.549, 7.211], [-1.531, 6.206, 7.236], [-6.151, 3.559, 7.236], [-1.548, 0.882, 7.236], [-0.001, 3.554, 7.243], [3.071, 3.547, 7.243], [1.541, 6.211, 7.243], [-7.69, 2.661, 7.833], [-1.552, 2.664, 7.853], [-4.605, 2.67, 7.852], [-3.073, 5.312, 7.853], [1.534, 2.67, 7.89], [3.069, 5.317, 7.89], [0.009, 5.323, 7.89], [-7.69, 2.661, 9.702], [-3.065, 5.315, 9.734], [-4.61, 2.676, 9.734], [-1.551, 2.657, 9.735], [1.493, 2.672, 9.79], [0.034, 5.359, 9.79], [3.088, 5.28, 9.79], [-1.542, 6.24, 10.373], [-1.513, 0.875, 10.373], [-6.173, 3.533, 10.374], [-0.065, 3.555, 10.432], [3.103, 3.488, 10.432], [1.577, 6.268, 10.433], [-3.076, 3.549, 10.507], [-1.559, 4.812, 12.18], [-2.739, 1.603, 12.182], [-4.928, 4.231, 12.183], [3.829, 4.02, 12.26], [0.037, 2.658, 12.266], [0.75, 6.63, 12.268], [-7.691, 2.659, 12.482], [1.539, 4.44, 13.453], [-0.675, 5.652, 14.737], [3.696, 5.747, 14.74], [1.596, 1.916, 14.742], [-1.148, 2.914, 14.761], [-4.592, 2.202, 14.759], [-3.486, 5.542, 14.758], [0.001, -0.001, 15.898], [1.537, 4.438, 16.12], [4.037, 4.0, 17.414], [0.669, 6.819, 17.417], [-5.043, 4.231, 17.416], [-1.5, 4.915, 17.415], [-2.683, 1.508, 17.416], [-0.088, 2.495, 17.418], [1.539, 4.438, 18.768], [-0.0, -0.002, 18.734], [1.618, 1.917, 20.117], [-4.643, 2.197, 20.117], [-0.682, 5.63, 20.118], [3.682, 5.763, 20.119], [-1.12, 2.867, 20.119], [-3.462, 5.585, 20.119], [-0.0, -0.001, 21.481], [1.538, 4.435, 21.467], [4.026, 3.999, 22.818], [0.673, 6.807, 22.819], [-5.044, 4.229, 22.822], [-1.5, 4.913, 22.823], [-2.683, 1.505, 22.822], [-0.082, 2.501, 22.82], [1.538, 4.436, 24.159], [-0.001, -0.006, 24.268]]}, "structure_relaxed_in_r2scan": {"lattice_angstrom": [[6.152, 5.327, 0.0], [-7.689, 2.664, 0.0], [0.014, -1.778, 40.674]], "species": ["Hf", "Hf", "Hf", "Si", "Si", "Si", "Hf", "Hf", "Si", "Si", "Si", "Hf", "Hf", "Hf", "Si", "Si", "Si", "Si", "Si", "Si", "Si", "C", "C", "C", "C", "C", "C", "C", "Si", "Si", "Si", "Si", "Si", "Si", "Si", "C", "C", "C", "C", "C", "C", "C", "Si", "Si", "Si", "Si", "Si", "Si", "Si", "C", "C", "C", "C", "C", "C", "C", "Si", "Si", "Si", "Si", "Si", "Si", "Si", "C", "C", "C", "C", "C", "C", "C", "Si", "Si", "Si", "Si", "Si", "Si", "Si", "C", "C", "C", "C", "C", "C", "C", "Si", "Si", "Si", "Si", "Si", "Si", "Si", "C", "C", "C", "C", "C", "C", "C", "Si", "Si", "Si", "Si", "Si", "Si", "Si", "C", "C", "C", "C", "C", "C", "C", "Si", "Si", "Si", "Si", "Si", "Si", "Si", "C", "C", "C", "C", "C", "C", "C", "Si", "Si", "Si", "Si", "Si", "Si", "Si", "C", "C", "C", "C", "C", "C", "C", "Hf", "Hf", "Hf", "Si", "Si", "Si", "Hf", "Hf", "Si", "Si", "Si", "Hf", "Hf", "Hf", "Hf", "Hf", "Si", "Si", "Hf", "Hf", "Hf", "Si", "Hf", "Hf", "Si", "Hf", "Si", "Si", "Hf", "Hf", "Hf", "Hf", "Si", "Si", "Hf", "Hf", "Hf", "Si", "Hf", "Hf"], "cartesian_positions_angstrom": [[4.178, 4.654, -15.151], [-1.144, 4.69, -15.148], [-4.642, 3.949, -15.168], [-0.689, 7.444, -15.108], [1.554, 3.69, -15.117], [-2.467, 2.179, -15.103], [1.517, 6.212, -13.717], [-0.022, 1.77, -13.365], [-5.434, 3.205, -12.647], [-0.058, 4.344, -12.644], [3.93, 5.784, -12.649], [-1.587, 6.606, -12.566], [-2.719, 3.416, -12.56], [2.769, 3.311, -12.59], [-3.076, 5.334, -10.481], [-4.672, 2.686, -10.398], [0.016, 5.269, -10.397], [3.126, 5.372, -10.396], [1.468, 2.615, -10.376], [-0.008, 0.102, -10.38], [-1.441, 2.622, -10.384], [-3.061, 3.537, -9.852], [3.062, 3.558, -9.838], [-1.525, 6.235, -9.846], [1.541, 6.219, -9.81], [-6.159, 3.557, -9.667], [-1.53, 0.901, -9.664], [0.01, 3.545, -9.666], [-3.064, 3.549, -7.91], [-1.536, 6.227, -7.908], [3.071, 3.55, -7.904], [1.54, 6.218, -7.889], [-6.155, 3.554, -7.824], [0.007, 3.549, -7.824], [-1.533, 0.897, -7.823], [-4.598, 4.444, -7.264], [-1.543, 4.451, -7.264], [4.613, 4.431, -7.262], [1.552, 4.447, -7.247], [-0.0, 7.093, -7.249], [-3.084, 1.787, -7.249], [0.003, 1.778, -7.199], [0.001, 1.778, -5.328], [1.548, 4.444, -5.352], [-4.604, 4.444, -5.358], [4.614, 4.433, -5.357], [-3.081, 1.784, -5.352], [-1.543, 4.445, -5.358], [-0.001, 7.096, -5.353], [-6.144, 3.55, -4.722], [3.078, 3.551, -4.721], [-3.074, 3.555, -4.72], [-1.538, 6.216, -4.721], [-1.543, 0.885, -4.721], [0.001, 3.56, -4.721], [1.539, 6.217, -4.719], [-6.152, 3.552, -2.832], [3.076, 3.552, -2.832], [-3.076, 3.552, -2.832], [-1.538, 6.215, -2.832], [-1.538, 0.888, -2.832], [0.0, 3.552, -2.832], [1.538, 6.215, -2.832], [-4.614, 2.664, -2.209], [-3.076, 5.327, -2.209], [-1.538, 2.664, -2.209], [0.0, 5.327, -2.209], [0.0, 0.0, -2.209], [1.538, 2.664, -2.209], [3.076, 5.327, -2.209], [-4.614, 2.664, -0.315], [-3.076, 5.327, -0.315], [-1.538, 2.664, -0.315], [0.0, 5.327, -0.315], [0.0, 0.0, -0.315], [1.538, 2.664, -0.315], [3.076, 5.327, -0.315], [-6.152, 3.552, 0.315], [3.076, 3.552, 0.315], [-3.076, 3.552, 0.315], [-1.538, 6.215, 0.315], [-1.538, 0.888, 0.315], [0.0, 3.552, 0.315], [1.538, 6.215, 0.315], [-6.152, 3.552, 2.203], [3.076, 3.552, 2.203], [-3.076, 3.552, 2.203], [-1.538, 6.215, 2.203], [-1.538, 0.888, 2.203], [0.0, 3.552, 2.203], [1.538, 6.215, 2.203], [0.0, 1.776, 2.826], [1.538, 4.44, 2.826], [-4.614, 4.44, 2.826], [4.614, 4.44, 2.826], [-3.076, 1.776, 2.826], [-1.538, 4.44, 2.826], [0.0, 7.103, 2.826], [-0.0, 1.776, 4.721], [1.539, 4.44, 4.72], [-4.612, 4.442, 4.716], [4.616, 4.439, 4.72], [-3.077, 1.775, 4.716], [-1.535, 4.439, 4.716], [0.002, 7.105, 4.72], [-6.148, 3.557, 5.35], [3.077, 3.553, 5.356], [-3.074, 3.552, 5.337], [-1.533, 6.212, 5.351], [-1.542, 0.887, 5.351], [0.002, 3.552, 5.356], [1.539, 6.215, 5.356], [-3.073, 3.552, 7.214], [-1.531, 6.208, 7.236], [-6.144, 3.56, 7.236], [-1.544, 0.889, 7.236], [0.002, 3.555, 7.245], [3.076, 3.55, 7.245], [1.543, 6.215, 7.245], [-7.687, 2.665, 7.825], [-1.548, 2.668, 7.849], [-4.601, 2.674, 7.848], [-3.07, 5.315, 7.849], [1.539, 2.674, 7.883], [3.071, 5.322, 7.884], [0.011, 5.325, 7.883], [-7.685, 2.665, 9.691], [-3.061, 5.321, 9.739], [-4.606, 2.679, 9.738], [-1.545, 2.66, 9.739], [1.51, 2.674, 9.788], [0.03, 5.354, 9.789], [3.089, 5.294, 9.79], [-1.538, 6.241, 10.361], [-1.51, 0.882, 10.362], [-6.164, 3.536, 10.359], [-0.049, 3.547, 10.426], [3.114, 3.508, 10.427], [1.564, 6.269, 10.428], [-3.07, 3.554, 10.49], [-1.558, 4.842, 12.221], [-2.712, 1.598, 12.22], [-4.957, 4.207, 12.227], [3.805, 4.04, 12.281], [0.05, 2.67, 12.279], [0.75, 6.614, 12.28], [-7.696, 2.663, 12.436], [1.533, 4.443, 13.494], [-0.683, 5.638, 14.776], [3.687, 5.73, 14.774], [1.58, 1.908, 14.781], [-1.138, 2.908, 14.808], [-4.594, 2.199, 14.803], [-3.495, 5.513, 14.79], [-0.012, -0.018, 15.952], [1.519, 4.426, 16.158], [4.017, 4.001, 17.455], [0.668, 6.812, 17.464], [-5.05, 4.217, 17.464], [-1.512, 4.909, 17.454], [-2.69, 1.516, 17.455], [-0.1, 2.495, 17.462], [1.52, 4.431, 18.817], [-0.004, -0.006, 18.764], [1.611, 1.903, 20.152], [-4.657, 2.178, 20.158], [-0.705, 5.626, 20.154], [3.679, 5.75, 20.156], [-1.119, 2.864, 20.162], [-3.474, 5.561, 20.158], [-0.0, -0.004, 21.512], [1.519, 4.428, 21.51], [4.01, 3.999, 22.85], [0.667, 6.805, 22.848], [-5.047, 4.219, 22.842], [-1.511, 4.907, 22.852], [-2.698, 1.523, 22.85], [-0.092, 2.5, 22.861], [1.523, 4.432, 24.209], [-0.003, -0.011, 24.297]]}}], "notes_on_the_results": {"notes": ["the search could add or remove atoms at the chemical potentials given, as if from a reservoir, and the interface energy includes what that gained; had the two crystals been their only source, with pure elements left over, the same cells would give 1.77 J/m², or less if those elements reacted in turn"]}, "run_times": ["structure search with the learned potential PET-MAD (180 atoms): 629 s on 16 vCPUs (Intel Xeon).", "r²SCAN relaxation in our DFT code (180 atoms): 158 s on 16 vCPUs (AMD EPYC).", "r²SCAN single point in our DFT code (180 atoms): 1,310 s on 16 vCPUs (AMD EPYC)."]}